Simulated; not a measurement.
{"formula": "SrAl2Se4", "space_group": "Cccm", "property": "relaxed structure and formation energy", "method": {"name": "r²SCAN+rVV10", "program": "dft", "known_error": "On compounds with a large volume per atom in our tests, it missed measured formation enthalpies by 0.06 eV per atom and volumes by 1.7% on average. Its competing phases and elements may have used any of our builds. Put on one zero, their energies agreed within 0.13 meV per atom in nine of ten, but about one magnetic run in fifty ended in another state."}, "notes": ["A learned potential took the relaxation's first steps, and DFT finished it. No distortion of lower symmetry was looked for, except any that an order of spins or orbitals brings, so the crystal may be unstable against one.", "The hull is built from a list of measured and predicted phases of these elements, in the same method. Most of those were relaxed by a learned potential and then loosely by DFT, which in a few left the potential's cell as it was.", "A label such as Se1 counts that element's sites, in the structure's order.", "The formation energy is relative to fcc Sr (ferromagnetic in r²SCAN+rVV10, unlike the real metal; the moments lower that metal by about 8 meV per Sr atom), fcc Al and trigonal Se.", "The gap in r²SCAN+rVV10 is typically 20 to 30% too narrow, by our tests."], "values": {"formation_energy_eV_per_atom": -1.468, "energy_above_hull_meV_per_atom": 0, "cohesive_energy_eV_per_atom": 4.36, "band_gap_eV": 3.63, "gap_is_direct": false, "least_direct_gap_eV": 3.71, "density_g_per_cm3": 4.09, "volume_Å3_per_atom": 26.53, "magnetic_order": "none", "dimensions_of_bonding": 3, "is_polar": false, "nearest_neighbours_Å": {"Al–Se": 2.38, "Sr–Se": 3.24}, "neighbours": {"Sr": "8 Se (4 at 3.24 and 4 at 3.27 Å)", "Al": "4 Se (1 at 2.38, 2 at 2.40 and 1 at 2.42 Å) [AlSe₄ tetrahedron, angles 99 to 118°]", "Se1": "2 Al at 2.40 Å (80° apart) and 2 Sr at 3.27 Å", "Se2": "2 Al at 2.38 and 2.42 Å (81° apart) and 2 Sr at 3.24 Å"}, "shortest_distances_of_other_pairs_Å": {"Al–Al": 3.1, "Sr–Al": 3.94}, "lowest_mixture_of_other_formulas": [{"formula": "Al2Se3", "space_group": "Pnma", "share_of_atoms": 0.714, "formation_energy_eV_per_atom": -0.996, "structure_is_by_analogy": true}, {"formula": "SrSe", "space_group": "Fm-3m", "share_of_atoms": 0.286, "formation_energy_eV_per_atom": -2.388, "structure_is_from": "the Materials Project"}], "energy_above_that_mixture_meV_per_atom": -74}, "structure": {"cell": {"a": 6.204, "b": 10.927, "c": 10.959}, "sites": [["Sr", "4a", 0, 0, 0.25], ["Al", "8l", 0.001, 0.2591, 0], ["Se", "8k", 0.25, 0.25, 0.1672], ["Se", "8l", 0.2365, 0.9167, 0]], "relaxed_in": "r²SCAN+rVV10", "before_relaxation": {"source": "a calculated one from the Materials Project", "space_group": "Cccm", "cell": {"a": 6.217, "b": 11.032, "c": 11.061}, "sites": [["Sr", "4a", 0, 0, 0.25], ["Al", "8l", 0.001, 0.2592, 0], ["Se", "8k", 0.25, 0.25, 0.1654], ["Se", "8l", 0.2355, 0.9149, 0]]}}, "notes_on_the_results": {"notes": ["Through its 8 Se, Sr shares edges with 2 Sr and 4 Al, and corners with 4 Sr and 8 Al. Through its 4 Se, Al shares edges with 2 Sr and 2 Al, and corners with 4 Sr.", "The Al₂Se₃ in the mixture lies 5 meV per atom below a measured form, which is in space group Cc (COD 2310488).", "Another structure of this formula, one built by analogy with a form of SrAl₂Te₄, in space group I422, lies 16 meV per atom above the crystal.", "The relaxed crystal is itself among the listed phases, one from the Materials Project, and the Materials Project or the COD lists a sample in its space group.", "No moments survive from a start with parallel spins.", "The band gap is indirect, from the zone-boundary point k = (0, 0, 0.5) to the zone-boundary point k = (0, 1, 0). The least direct gap lies at the zone-boundary point k = (0, 1, 0). Here k is in the reciprocal axes of the conventional cell."]}, "run_times": {"relaxation_and_ground_state": ["r²SCAN+rVV10 single point, 2 runs (14 atoms): 11 s (108 k-points) and 14 s (24 k-points, spin-polarised) on 4 vCPUs (AMD EPYC).", "r²SCAN+rVV10 relaxation (14 atoms, 24 k-points, 5 steps): 14 s on 4 vCPUs (AMD EPYC).", "r²SCAN+rVV10 single point with band energies (14 atoms, 32 k-points, bands at 57 k-points): 8 s on 16 vCPUs (AMD EPYC).", "r²SCAN+rVV10 single point with band energies (14 atoms, 32 k-points, bands at 19 k-points): 15 s on 4 vCPUs (AMD EPYC).", "Together these used 5.7 vCPU-minutes."]}}